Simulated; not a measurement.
{"formula": "Cu2AuSbS4", "space_group": "I-42m", "property": "Seebeck coefficient against doping and temperature", "of": {"carriers": "electrons"}, "method": {"name": "Boltzmann equation at a constant relaxation time, on r²SCAN's bands with spin–orbit coupling", "program": "The DFT code and BoltzTraP2 26.3.1", "known_error": "In our tests on six undoped semimetals at 300 K, it had the wrong sign in four, and missed the measured coefficients by 9 to 177 μV/K. In later tests with the DFT code on ScAs and WSi₂, whose bands overlap by over 1 eV, it had the right signs, and missed their small coefficients by up to 7 μV/K. In our tests on 18 doped crystals with gaps under 1 eV in r²SCAN, it missed 76 measured coefficients by 24 μV/K in the median, and nine in ten by under 100."}, "notes": ["BoltzTraP2 interpolated the bands from 284 k-points that symmetry leaves distinct, and misses further points near the edges by about 2 meV.", "Each mass is that of one parabolic band with as many electrons and the same conductivity or Seebeck coefficient. Those are of the electrons alone, and count the undoped crystal's own among them.", "The values without an axis are for grains of all orientations side by side.", "While one sign of carrier conducts, the coefficient depends on how the relaxation time changes with energy, and not on its length. The second set of values has scattering in proportion to the density of states, which in doped crystals missed measurements by more, nearly always falling short, and sometimes had the wrong sign. Among undoped semimetals it had the measured sign in CoSi, NbP, NbAs, TaAs and ScAs, but on r²SCAN's bands not in Fe₂VAl.", "Doping only moves the Fermi level in the static crystal's bands, which is crude at 10²¹ per cm³. Phonon drag and polarons are left out, and whether the crystal can be so doped or so heated isn't calculated.", "The remaining notes are on the crystal's structure and ground state.", "r²SCAN puts Cu's and Ag's filled d levels too high, so such a compound's gap is typically 0.6 to 1.1 eV too narrow, and can close."], "caution": "Some of these results are doubtful; see the notes after them.", "values": {"net_doping_per_cm3": [1e+18, 1e+19, 1e+20, 1e+21], "seebeck_coefficient_microvolt_per_K": {"300 K": [0, -13, -79, -30], "600 K": [7, 0, -54, -63], "900 K": [24, 21, -10, -81]}, "seebeck_coefficient_with_scattering_by_density_of_states_microvolt_per_K": {"300 K": [-55, -56, -37, 25], "600 K": [-44, -45, -42, 21], "900 K": [-29, -29, -29, 8]}, "seebeck_coefficient_by_axis_microvolt_per_K": {"a": {"300 K": [-5, -17, -79, -36], "600 K": [-3, -10, -63, -70], "900 K": [11, 7, -23, -86]}, "c": {"300 K": [11, -4, -79, -8], "600 K": [28, 22, -34, -42], "900 K": [54, 51, 22, -62]}}, "conductivity_over_relaxation_time_1e18_per_ohm_m_s": {"300 K": [4.0, 4.0, 6.5, 31], "600 K": [8.2, 8.3, 9.2, 28], "900 K": [14, 14, 14, 26]}, "conductivity_over_relaxation_time_by_axis_1e18_per_ohm_m_s": {"a": {"300 K": [4.2, 4.2, 6.8, 35], "600 K": [8.5, 8.5, 9.6, 33], "900 K": [14, 14, 15, 30]}, "c": {"300 K": [3.7, 3.7, 5.9, 22], "600 K": [7.8, 7.8, 8.3, 20], "900 K": [13, 13, 12, 19]}}, "undoped_seebeck_coefficient_microvolt_per_K": {"300 K": 1, "600 K": 7, "900 K": 24}, "undoped_seebeck_coefficient_with_scattering_by_density_of_states_microvolt_per_K": {"300 K": -55, "600 K": -44, "900 K": -29}, "undoped_seebeck_coefficient_by_axis_microvolt_per_K": {"a": {"300 K": -4, "600 K": -3, "900 K": 11}, "c": {"300 K": 13, "600 K": 29, "900 K": 54}}, "undoped_conductivity_over_relaxation_time_1e18_per_ohm_m_s": {"300 K": 4.0, "600 K": 8.2, "900 K": 14}, "undoped_conductivity_over_relaxation_time_by_axis_1e18_per_ohm_m_s": {"a": {"300 K": 4.2, "600 K": 8.5, "900 K": 14}, "c": {"300 K": 3.7, "600 K": 7.8, "900 K": 13}}, "undoped_carriers_of_each_sign_per_cm3": {"300 K": 3.6e+19, "600 K": 9.3e+19, "900 K": 2e+20}, "fermi_level_above_the_conduction_band_bottom_eV": {"300 K": [0.05, 0.06, 0.11, 0.33], "600 K": [0.07, 0.07, 0.11, 0.31], "900 K": [0.08, 0.08, 0.11, 0.28]}, "conductivity_mass_in_electron_masses": {"300 K": [0.42, 0.42, 0.47, 0.92], "600 K": [0.54, 0.54, 0.57, 0.99], "900 K": [0.73, 0.73, 0.76, 1.1]}, "seebeck_mass_in_electron_masses": {"300 K": [0.65, 0.65, 0.75, 0.99], "600 K": [0.8, 0.8, 0.83, 1.1], "900 K": [0.94, 0.94, 0.95, 1.1]}, "highest_power_factor_over_relaxation_time_1e10_W_per_m_K2_s": {"300 K": 5.0, "600 K": 12, "900 K": 17}, "doping_at_that_power_factor_per_cm3": {"300 K": 2e+20, "600 K": 6e+20, "900 K": 1e+21}, "seebeck_coefficient_at_that_power_factor_microvolt_per_K": {"300 K": -70, "600 K": -77, "900 K": -81}, "overlap_of_these_bands_eV": 0.06}, "structure": {"cell": {"a": 5.528, "c": 10.812}, "sites": [["Cu", "4d", 0, 0.5, 0.25], ["Au", "2a", 0, 0, 0], ["Sb", "2b", 0, 0, 0.5], ["S", "8i", 0.2449, 0.2449, 0.3613]], "relaxed_in": "r²SCAN", "starting_structure": "a calculated one from the Alexandria database"}, "ground_state": {"method": "r²SCAN", "program": "dft", "energy_above_hull_meV_per_atom": 99, "magnetic_order": "none"}, "notes_on_the_results": {"notes": ["The undoped crystal's own electrons and holes change the coefficient by 10 μV/K or more up to 10²⁰ per cm³ at 300 K, up to 10²⁰ at 600 K and up to 10²¹ at 900 K, and the second set's often at heavier doping and lower temperature too. Those values, of which some even have their sign reversed, hang on the overlap, and on giving electrons and holes the same relaxation time. r²SCAN can close a real gap. HSE06 gives these bands a gap of 0.34 eV.", "The bands have an overlap of 0.06 eV, against an overlap of 0.07 eV without spin–orbit coupling. A narrow gap or an overlap can change much with the method, and these results with it.", "Within 0.3 eV of their bottom, the conduction bands have minima at the zone-boundary point k = (0.5, 0.5, 0) (2 valleys) and at Γ (one valley, 0.10 eV higher). Here k is in the reciprocal axes of the conventional cell. Valleys with a barrier of under 15 meV between them count as one.", "If the real crystal has a gap, even HSE06 may leave it too narrow or closed, since the structure was relaxed without one, which can move the bonds that set it.", "The undoped values hang on the overlap, and the coefficient above all on the assumption that electrons and holes have the same relaxation time. At 300, 600 and 900 K the two sets disagree even in its sign, so the bands alone don't settle it.", "The highest power factor is sought among the dopings of 10¹⁷ to 10²¹ per cm³ that give the coefficient the carriers' own sign, and leave the Fermi level within 0.5 eV of the overlap. At 900 K it is still rising at one of those limits. At 300, 600 and 900 K its coefficient is under 100 μV/K in size, so the carriers' own conduction of heat would leave a poor thermoelectric."]}, "run_times": {"this_property": ["r²SCAN+SOC single point with band energies, 4 runs (8 atoms, 392 k-points): from 18 s (bands at 30 k-points) to 46 s (bands at 108 k-points) on 16 vCPUs (Intel Xeon), summing to 2.1 min.", "BoltzTraP2, band interpolation and Boltzmann transport (8 atoms, 12 bands, 284 irreducible k-points): 10 s on 4 vCPUs (AMD EPYC).", "BoltzTraP2, band interpolation and search for valleys (8 atoms, 12 bands, 284 irreducible k-points): 9 s on 4 vCPUs (AMD EPYC).", "Together these used 35 vCPU-minutes."]}}